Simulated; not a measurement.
{"title": "A matched pair for the selective deposition of Ru: Ru(tmm)(CO)₃, with SiMe₂(nBu)(NMe₂) as the inhibitor, on Ru(0001) and on SiOCH", "precursor": "Ru(tmm)(CO)₃ [tricarbonyl(trimethylenemethane)ruthenium]", "inhibitor": "SiMe₂(nBu)(NMe₂) [butyl(dimethylamino)dimethylsilane]", "co-reactant": "H₂ [hydrogen]", "series": ["Selective deposition: Ru(tmm)(CO)₃ [tricarbonyl(trimethylenemethane)ruthenium], after each inhibitor, on two surfaces. The first is bare Ru(0001), and the second is methylated amorphous SiO₂ (a model of SiOCH), with 2.8 Si–CH₃ and 1.4 OH per nm²"], "method": "Plane-wave PAW DFT, on periodic slabs. Learned potentials quenched any glass and proposed the poses and paths, and r²SCAN+rVV10 refined the lowest, so it gives the structures, bond lengths and charges. The other functionals' energies are single points on those structures, with hybrids only where the slab has a gap. A lower pose or path may exist, and only a few sorts of first reaction were searched. On a layer those were up to three sorts at what is left of the surface, and one attack on the inhibitor.", "known_errors": "Such calculations failed our test of whether they predict a measured selectivity. A kinetic rule, which we fixed beforehand, turned their energies into a call of growth on one surface, on the other, or with no selectivity. It was right for 22 of 50 published cases (44%), where always saying “no selectivity” is right for 25. Of the 25 selective cases it got 6 and had 3 backwards, and it called 9 of the other 25 selective. Where all the functionals agreed it was right for 19 of 38. On 24 further cases it got 11, as does that same guess. This tests the slabs, the energies and that rule together, and says nothing of any one energy's accuracy. The simpler comparisons of rates that are given here weren't tested themselves, and neither they nor the methods' agreement should be read as a forecast of whether or where a film grows. Each surface is one small, ideal patch, which is taken to stay as it is. A rate is that of the most reactive site that was found, however scarce, so a face with few such sites can seem as reactive as one with many. Steps, grain boundaries, dirt, later reactions, the precursor's decomposition in the gas and the growth of nuclei are left out, so a ratio of first steps' rates isn't a film's selectivity. This method's transition states missed our check against measurements: r²SCAN+rVV10 put 18 of 19, mostly of small molecules on silicon and metals, lower against the gas than experiments do, and was off by 0.38 eV on average (76% of their mean size, or 3.7 decades in a rate at 250 °C), and rev-vdW-DF2 by 0.30 eV (59%). A second check judged r²SCAN+rVV10's mean errors by pass marks that we fixed beforehand. Its measurements are mostly of small molecules, and its desorptions mostly of weakly bound ones, near 200 K. The 55 free-energy barriers to desorption from metals were 22% off, mostly too high, which passes, but is no better than guessing one value for all (rev-vdW-DF2 was 30% off, mostly too low, and misses). Without Au and Ag r²SCAN+rVV10's error is 32%, which would miss. The 31 on bare oxides and graphite were 18% off, which passes (rev-vdW-DF2 was 29% off, and misses). The 20 prefactors of desorption were 1.5 decades off, mostly too high, which only just passes, but is no better than guessing one value for all. The 16 free-energy barriers to a first reaction on metals were 26% off, mostly too low, which misses (rev-vdW-DF2 was 26% off, mostly too low, and misses). The 14 free-energy barriers to a layer's decomposition on metals were 51% off, mostly too high, which misses, and is no better than guessing one value for all (rev-vdW-DF2 was 50% off, and misses). The worst was four times too high, in a perfect layer that left its fragments no free site, and 3 more layers gave no value. The 10 chances that a precursor reacts at a collision were 4.2 decades off, too high in 8, which misses, and is no better than guessing one value for all (rev-vdW-DF2 was 4.0 decades off, too high in 8, and misses). About half of those references are our estimates from the dose that saturates a face, whereas the calculation is for its best site. The 12 chances that H₂ or CH₄ reacts at a collision with a metal were 1.6 decades off, too high in 12, which passes (rev-vdW-DF2 was 1.0 decades off, too high in 10, and passes). The 43 full layers' densities were 27% off, which misses. On metals the outcome was right for 42 of 43 molecules that react on heating, and 18 of 27 that leave whole, which misses. Another 5 of its slowest cases hadn't ended. No rate was checked for a precursor of Mo, Ru or Hf, on a native oxide, or for any precursor on a layer. The SiOCH slab may not be in its lowest form. ", "definitions": "Energies are electronic ones, in eV, with no zero-point term. A binding energy, a top and a reaction energy count from the surface and the molecule apart, and are negative where they lie lower. A reaction's top is its highest saddle, or what stands in for one, and its products may lie higher still. Its barrier is that top above the whole molecule's bound state, as it's given. No barrier was searched between that state and the gas or a path's start, so the desorption barrier is taken as the binding's size. A reaction's values are those of the site where its path was followed, and its product may lie lower at another. A table of the fastest reaction's rates takes each method's own fastest at each temperature. But on a layer each reaction's way in from the gas was followed too, and gives the top where it's the harder step. A layer's loss counts from the intact layer, with any co-reactant apart. It's that of one of the better-held molecules, so a weaker one may go sooner, and the last ones later. A method that has no value for it is given r²SCAN+rVV10's in the fates. Those and the uptakes are a freshly dosed layer's, before any co-reactant. A star marks what is bound to the surface, and ·H a molecule or ligand that has taken up a hydrogen.", "rates": {"about": "Rates are by transition-state theory, from each named method's energies on r²SCAN+rVV10's structures, with a value for each temperature. The spread is the range of the methods' logarithms. rev-vdW-DF2 and optB88-vdW are close kin, so their agreement shows little. Gases are ideal, with their translation, rigid rotation, symmetry number and spin. Calculated vibrations are r²SCAN+rVV10's harmonic ones, of the whole molecule and of the surface's light atoms that it engages. A small imaginary one counts as real, and any under 50 cm⁻¹ is raised to that. Estimated vibrations come from a rule of ours, which turns a gas's rigid motions into soft vibrations and is fitted to calculated ones, so their prefactors are only typical ones. On 919 calculated states, most of them outside that fit, it misses the free energy's thermal part by 12% on average (about 13-fold in a rate at 280 °C), and by far more with bulky ligands, so it's shifted to match a like calculated state where there is one. For a bulky precursor that is bonded or reacting on an insulator's layer, that shift instead comes from fits of ours to how tightly its structure is held, made on about 4,000 calculated states. With each face left out in turn, they miss those states' thermal part by 5% on average (about threefold in a rate at 250 °C). They're less sure in the most crowded states, and at a top that is no saddle. On a conductor's layer the same fits are used, and are less sure, since they were made on insulators. They're corrected there by half of their mean miss on the clean face, for that precursor or else for others. Every site is taken to cover 0.2 nm², to match the calculated one, to ignore its neighbours and to trap each molecule that strikes it while it's empty. Desorption follows from that by detailed balance. “At once” marks a constant over kT/h, about 10¹³ s⁻¹, where this theory fails and no spread is given. A reaction's rate is how fast an unreacted site is converted for good, if that were its only reaction. A product can fall back until its by-product leaves, or until a further step uses it up, which is assumed to take a second. Only the time that a site spends unreacted is counted, unless a reaction's note says otherwise, so a rate can exceed that step's. A layer's group that leaves as a molecule counts as lost only once it's in the gas. An H atom that splits off an arriving molecule on a metal is assumed not to return. The rate includes the wait for a molecule, so it can't exceed the collisions, and methods that all reach that limit may still differ on the barrier. Tunnelling, other conformers and a weakly bound molecule's free gliding are left out, so the spread isn't the whole error. These are single steps on an ideal face, and not rates of growth.", "celsius": [150, 250, 350], "pressures_Pa": {"precursor": 10, "inhibitor": 100, "co-reactant": 100}}, "surfaces": {"Ru(0001)": {"is": "bare Ru(0001)", "work_function_eV": {"r²SCAN+rVV10": 5.15}}, "SiOCH": {"is": "methylated amorphous SiO₂ (a model of SiOCH), with 2.8 Si–CH₃ and 1.4 OH per nm²", "note": "This is one patch of 1.5 nm² of one glass, whose sites differ from each other and from other patches'. It has strained small rings, and hollows about 5 Å deep. Its methyls are all on top, where a real low-k film also has them inside, and often pores.", "slab's_band_edges_from_the_vacuum_eV": {"r²SCAN+rVV10": {"highest_filled": -7.73, "lowest_empty": -1.43}, "HSE06-D3(BJ)": {"highest_filled": -8.57, "lowest_empty": -1.24}}}}, "precursor_on_the_clean_surfaces": {"Ru(0001)": {"doubts": ["Some of these results are doubtful; see the notes after them."], "whole_molecule": {"held_by": "10 bonds between its C and the face's Ru, 3 bonds between its Ru and the face's Ru and 1 bond between its O and the face's Ru", "shortest_distances_Å": {"its C to the face's Ru": 2.0, "its Ru to the face's Ru": 2.66, "its O to the face's Ru": 2.19}, "its_most_stretched_bond": "Ru–C, by 61%", "bader_charge_of_the_bound_molecule_e": -1.39, "binding_energy_eV": {"r²SCAN+rVV10": -4.17, "rev-vdW-DF2": -3.54, "optB88-vdW": -3.2, "spread": "0.97 eV (23%)"}, "vibrations": "calculated", "desorption": {"log10_prefactor_per_second_at_250_C": 18.9, "log10_rate_constant_per_second": {"r²SCAN+rVV10": [-32.3, -22.5, -15.8], "rev-vdW-DF2": [-24.7, -16.3, -10.7], "optB88-vdW": [-20.7, -13.1, -8.0], "spread": [11.6, 9.4, 7.8]}}}, "fastest_reaction_by_r²SCAN+rVV10_at_250_C": {"equation": "Ru(tmm)(CO)₃ → C₇H₅O₃Ru* + H*, by C–H scission", "doubts": ["Its top is the highest structure on the lowest way through all that DFT's search calculated, and may be no true saddle.", "Some of these results are doubtful; see the notes after them."], "sort": "scission of one of its C–H bonds", "lengths_at_its_top_Å": {"C–H, parting": 1.57}, "bader_charge_of_the_gas's_atoms_at_its_end_e": -1.74, "reaction_energy_eV": {"r²SCAN+rVV10": -4.55, "rev-vdW-DF2": -3.88, "optB88-vdW": -3.49, "spread": "1.06 eV (23%)"}, "vibrations": "calculated", "log10_prefactor_per_second_at_250_C": 13.1, "notes_on_the_results": {"doubts": ["An approximate top stands in for its transition state, so its rate is rough."]}}, "other_reactions": [{"equation": "Ru(tmm)(CO)₃ → Ru(tmm)(CO)₂* + CO*", "doubts": ["Some of these results are doubtful; see the notes after them."], "r²SCAN+rVV10": {"reaction_energy_eV": -4.26}, "notes_on_the_results": {"doubts": ["At 250 °C its product mostly falls back.", "Its top has no imaginary vibration among the atoms that were moved, so it's very flat, or needs more of the face to move.", "Its reaction energy is that of a lower form of the product, to which no way was calculated."]}}], "notes_on_the_results": {"doubts": ["The bound molecule has a bond far longer than in the gas (Ru–C, by 61%), so it's only loosely called whole. Its binding, and the barriers that count from it, are those of a molecule that has already opened or partly come apart."]}}, "SiOCH": {"cell": "1.45 nm², 109 atoms before the gas, 1×1 k-points and 540 eV", "whole_molecule": {"held_by": "1 hydrogen bond between its O and the face's H", "shortest_distances_Å": {"its O to the face's H": 2.1}, "bader_charge_of_the_bound_molecule_e": 0.0, "binding_energy_eV": {"r²SCAN+rVV10": -0.62, "rev-vdW-DF2": -0.55, "optB88-vdW": -0.78, "HSE06-D3(BJ)": -0.7, "ωB97M-V": -0.64, "spread": "0.23 eV (37%)"}, "vibrations": "calculated", "desorption": {"log10_prefactor_per_second_at_250_C": 17.4, "log10_rate_constant_per_second": {"r²SCAN+rVV10": [11.4, 12.6, "at once"], "rev-vdW-DF2": [12.3, "at once", "at once"], "optB88-vdW": [9.5, 11.0, 12.0], "HSE06-D3(BJ)": [10.5, 11.8, 12.7], "ωB97M-V": [11.2, 12.4, "at once"], "spread": [2.8, null, null]}}}, "fastest_reaction_by_r²SCAN+rVV10_at_250_C": {"equation": "O–H* + Ru(tmm)(CO)₃ → O–Ru(CO)₃(tmm·H)*", "doubts": ["Some of these results are doubtful; see the notes after them."], "sort": "addition of the face's O–H to its tmm ligand and its Ru", "lengths_at_its_top_Å": {"O–H, parting": 0.99, "H–C, forming": 1.87, "Ru–O, forming": 2.7}, "bader_charge_of_the_gas's_atoms_at_its_end_e": 0.73, "reaction_energy_eV": {"r²SCAN+rVV10": -0.94, "rev-vdW-DF2": -0.77, "optB88-vdW": -1.09, "HSE06-D3(BJ)": -0.95, "ωB97M-V": -1.05, "spread": "0.32 eV (34%)"}, "vibrations": "calculated", "log10_prefactor_per_second_at_250_C": 13.0, "notes_on_the_results": {"doubts": ["By r²SCAN+rVV10 at 250 °C its product mostly falls back, so its rate rests on the assumed further step, and would be higher if that is quicker.", "Its saddle is very loose, or another motion's.", "Its reaction energy is that of a lower form of the product, to which no way was calculated."]}}, "other_reactions": [{"equation": "Ru(tmm)(CO)₃ → Ru(tmm)(CO)₂* + CO", "r²SCAN+rVV10": {"reaction_energy_with_the_by_product_in_the_gas_eV": 1.17}}]}}, "inhibitor_on_the_clean_surfaces": {"Ru(0001)": {"doubts": ["Some of these results are doubtful; see the notes after them."], "whole_molecule": {"held_by": "1 bond between its N and the face's Ru", "shortest_distances_Å": {"its N to the face's Ru": 2.33}, "its_most_stretched_bond": "Si–N, by 5%", "bader_charge_of_the_bound_molecule_e": -0.02, "binding_energy_eV": {"r²SCAN+rVV10": -1.82, "rev-vdW-DF2": -1.41, "optB88-vdW": -1.52, "spread": "0.41 eV (23%)"}, "vibrations": "calculated", "desorption": {"log10_prefactor_per_second_at_250_C": 20.2, "log10_rate_constant_per_second": {"r²SCAN+rVV10": [-1.5, 2.7, 5.5], "rev-vdW-DF2": [3.5, 6.7, 8.9], "optB88-vdW": [2.1, 5.6, 7.9], "spread": [5.0, 4.0, 3.4]}}}, "fastest_reaction_by_r²SCAN+rVV10_at_250_C": {"equation": "SiMe₂(nBu)(NMe₂) → C₈H₂₀NSi* + H*, by C–H scission", "doubts": ["Some of these results are doubtful; see the notes after them."], "sort": "scission of one of its C–H bonds", "lengths_at_its_top_Å": {"C–H, parting": 1.45}, "bader_charge_of_the_gas's_atoms_at_its_end_e": -0.64, "reaction_energy_eV": {"r²SCAN+rVV10": -2.59, "rev-vdW-DF2": -2.1, "optB88-vdW": -2.04, "spread": "0.55 eV (21%)"}, "vibrations": "calculated", "log10_prefactor_per_second_at_250_C": 12.2, "notes_on_the_results": {"doubts": ["On its path the molecule comes near its periodic image, so the values include that contact.", "Its reaction energy is that of a lower form of the product, to which no way was calculated."]}}, "other_reactions": [{"equation": "SiMe₂(nBu)(NMe₂) → SiMe₂(nBu)* + NMe₂*", "doubts": ["Some of these results are doubtful; see the notes after them."], "r²SCAN+rVV10": {"reaction_energy_eV": -2.39}, "notes_on_the_results": {"doubts": ["Another proposed path, which might be lower, came to nothing in DFT.", "On its path the molecule comes near its periodic image, so the values include that contact.", "Its reaction energy is that of a lower form of the product, to which no way was calculated."]}}], "notes_on_the_results": {"doubts": ["The bound molecule comes within 2.3 Å of its periodic image, so its energy includes that contact."]}}, "SiOCH": {"cell": "1.45 nm², 109 atoms before the gas, 1×1 k-points and 540 eV", "whole_molecule": {"held_by": "1 hydrogen bond between its N and the face's H", "shortest_distances_Å": {"its N to the face's H": 1.6}, "bader_charge_of_the_bound_molecule_e": 0.1, "binding_energy_eV": {"r²SCAN+rVV10": -1.05, "rev-vdW-DF2": -1.02, "optB88-vdW": -1.32, "HSE06-D3(BJ)": -1.14, "ωB97M-V": -1.05, "spread": "0.30 eV (29%)"}, "vibrations": "calculated", "desorption": {"log10_prefactor_per_second_at_250_C": 19.2, "log10_rate_constant_per_second": {"r²SCAN+rVV10": [7.8, 10.0, 11.4], "rev-vdW-DF2": [8.1, 10.3, 11.7], "optB88-vdW": [4.5, 7.4, 9.2], "HSE06-D3(BJ)": [6.7, 9.1, 10.7], "ωB97M-V": [7.7, 9.9, 11.4], "spread": [3.6, 2.9, 2.5]}}}, "fastest_reaction_by_r²SCAN+rVV10_at_250_C": {"equation": "O–H* + SiMe₂(nBu)(NMe₂) → O–SiMe₂(nBu)* + HNMe₂", "sort": "exchange of its NMe₂ with the face's O–H", "lengths_at_its_top_Å": {"O–H, parting": 1.76, "H–N, forming": 1.04, "Si–O, forming": 2.36}, "reaction_energy_with_the_by_product_in_the_gas_eV": {"r²SCAN+rVV10": -1.28, "rev-vdW-DF2": -1.19, "optB88-vdW": -1.47, "HSE06-D3(BJ)": -1.41, "ωB97M-V": -1.35, "spread": "0.28 eV (22%)"}, "desorption_barrier_of_the_by_product_eV": {"r²SCAN+rVV10": 0.27, "rev-vdW-DF2": 0.26, "optB88-vdW": 0.35, "HSE06-D3(BJ)": 0.3, "ωB97M-V": 0.28, "spread": "0.09 eV (33%)"}, "vibrations": "calculated", "log10_prefactor_per_second_at_250_C": 11.4}}}, "inhibitor_layers": {"Ru(0001)": {"form": "a layer of SiC₈H₂₀N from SiMe₂(nBu)(NMe₂), held by C–Ru and N–Ru bonds (SiMe₂(nBu)(NMe₂) → SiC₈H₂₀N* + ½ H₂)", "molecules_in_the_cell": 3, "molecules_per_nm2": 1.9, "height_Å": 7.3, "bonds_to_the_face": {"C–Ru": {"for_each_molecule": 2.7, "mean_Å": 2.29}, "N–Ru": {"for_each_molecule": 1.0, "mean_Å": 2.35}}, "share_of_the_face_hidden_from_above": 0.91, "widest_opening_from_above_Å": 1.8, "widest_opening_with_one_missing_Å": 4.4, "energy_of_adding_the_first_eV": {"r²SCAN+rVV10": -1.97, "rev-vdW-DF2": -1.59, "optB88-vdW": -1.58, "spread": "0.39 eV (20%)"}, "loss_by_heat": {"equation": "C₈H₂₀NSi* → CH₂* + C₇H₁₈NSi*", "doubts": ["Only the scission of one of each molecule's Si–C bonds was searched. Its other bonds may part far sooner.", "Some of these results are doubtful; see the notes after them."], "reaction_energy_eV": {"r²SCAN+rVV10": -0.33, "rev-vdW-DF2": -0.25, "optB88-vdW": -0.1, "spread": "0.23 eV (70%)"}, "vibrations": "calculated and estimated", "log10_rate_of_crossing_its_top_per_molecule_per_second": {"r²SCAN+rVV10": [9.7, 10.2, 10.6], "rev-vdW-DF2": [9.8, 10.3, 10.7], "optB88-vdW": [8.8, 9.6, 10.1], "spread": [1.0, 0.7, 0.6]}, "notes_on_the_results": {"doubts": ["By r²SCAN+rVV10 at 250 °C its product mostly falls back, so its rate of crossing is an upper limit on its decomposing by this path.", "In C₈H₂₀NSi* → CH₂* + C₇H₁₈NSi* nothing was followed to the gas. Its products lie where the path ended, which may be far above their lowest places. So the molecule may decompose nearly as fast as it crosses that top."]}}}, "SiOCH": {"form": "a layer of SiC₆H₁₅ from SiMe₂(nBu)(NMe₂), held by Si–O bonds, in place of some of the face's H (SiMe₂(nBu)(NMe₂) + H* → SiC₆H₁₅* + C₂H₇N)", "doubts": ["Some of these results are doubtful; see the notes after them."], "molecules_in_the_cell": 1, "molecules_per_nm2": 0.7, "height_Å": 3.4, "bonds_to_the_face": {"Si–O": {"for_each_molecule": 1.0, "mean_Å": 1.65}}, "share_of_the_face_hidden_from_above": 0.32, "widest_opening_from_above_Å": 7.3, "face's_protons_left_in_the_cell": {"O–H": 1}, "energy_of_adding_the_first_eV": {"r²SCAN+rVV10": -1.28, "rev-vdW-DF2": -1.19, "optB88-vdW": -1.47, "HSE06-D3(BJ)": -1.42, "ωB97M-V": -1.35, "spread": "0.28 eV (22%)"}, "loss_by_H₂": {"equation": "C₆H₁₅Si* + H₂ → C₆H₁₆Si + H*", "reaction_energy_with_the_by_product_in_the_gas_eV": {"r²SCAN+rVV10": 1.66, "rev-vdW-DF2": 1.58, "optB88-vdW": 1.91, "HSE06-D3(BJ)": 1.71, "ωB97M-V": 1.73, "spread": "0.33 eV (20%)"}, "vibrations": "calculated", "log10_rate_per_molecule_per_second": {"r²SCAN+rVV10": [-27.4, -21.5, -17.5], "rev-vdW-DF2": [-26.3, -20.6, -16.7], "optB88-vdW": [-27.0, -21.2, -17.2], "HSE06-D3(BJ)": [-27.4, -21.5, -17.5], "ωB97M-V": [-28.9, -22.7, -18.5], "spread": [2.6, 2.1, 1.8]}}, "notes_on_the_results": {"doubts": ["The layer that we call full hides 32% of the face, not counting the face's own groups, and has an opening 7.3 Å wide. One more molecule can be added, and only our criterion on its energy stops the layer there."]}}}, "precursor_on_a_full_layer": {"Ru(0001)": {"note": "These take the layer as given, though r²SCAN+rVV10 doesn't show it to stay at 150 or 250 or 350 °C.", "cell": "1.57 nm², with 190 atoms in the slab and its layer, 2×2 k-points and a cutoff of 540 eV", "not_searched": ["No attack on the inhibitor was searched, since none of the usual sorts suits it and this precursor."], "whole_molecule": {"held_by": "no bond or hydrogen bond, going by distances", "shortest_distances_Å": {"its O to an inhibitor's H": 2.57}, "height_of_its_Ru_above_the_undisturbed_layer's_highest_heavy_atom_Å": -0.2, "bader_charge_of_the_bound_molecule_e": -0.03, "binding_energy_eV": {"r²SCAN+rVV10": -0.67, "rev-vdW-DF2": -0.57, "optB88-vdW": -0.84, "spread": "0.27 eV (40%)"}, "vibrations": "estimated", "desorption": {"log10_prefactor_per_second_at_250_C": 17.6, "log10_rate_constant_per_second": {"r²SCAN+rVV10": [10.8, 12.2, 13.0], "rev-vdW-DF2": [12.1, "at once", "at once"], "optB88-vdW": [8.9, 10.5, 11.7], "spread": [3.2, null, null]}}}, "notes_on_the_results": {"doubts": ["The whole precursor binds more strongly once it has entered between the inhibitors, which is listed as a reaction."]}}, "SiOCH": {"cell": "1.45 nm², with 130 atoms in the slab and its layer, 1×1 k-points and a cutoff of 540 eV", "not_searched": ["No attack on the inhibitor was searched, since none of the usual sorts suits it and this precursor."], "whole_molecule": {"held_by": "no bond or hydrogen bond, going by distances", "shortest_distances_Å": {"its O to the face's Si": 3.32}, "height_of_its_Ru_above_the_undisturbed_layer's_highest_heavy_atom_Å": -0.4, "bader_charge_of_the_bound_molecule_e": -0.02, "binding_energy_eV": {"r²SCAN+rVV10": -0.64, "rev-vdW-DF2": -0.53, "optB88-vdW": -0.83, "HSE06-D3(BJ)": -0.67, "ωB97M-V": -0.7, "spread": "0.30 eV (47%)"}, "vibrations": "estimated", "desorption": {"log10_prefactor_per_second_at_250_C": 17.6, "log10_rate_constant_per_second": {"r²SCAN+rVV10": [11.2, 12.5, "at once"], "rev-vdW-DF2": [12.6, "at once", "at once"], "optB88-vdW": [9.0, 10.7, 11.7], "HSE06-D3(BJ)": [10.9, 12.2, 13.0], "ωB97M-V": [10.6, 11.9, 12.8], "spread": [3.6, null, null]}}}, "other_reactions": [{"equation": "O–H* + Ru(tmm)(CO)₃ → O–Ru(CO)₃(tmm·H)*", "doubts": ["Some of these results are doubtful; see the notes after them."], "notes_on_the_results": {"doubts": ["At 250 °C its product mostly falls back.", "Its saddle wasn't followed down to the reactants and the products."]}}]}}, "precursor_on_a_layer_with_one_molecule_missing": {"Ru(0001)": {"note": "These take the layer as given, though r²SCAN+rVV10 doesn't show it to stay at 150 or 250 or 350 °C.", "cell": "1.57 nm², with 160 atoms in the slab and its layer, 2×2 k-points and a cutoff of 540 eV", "not_searched": ["No further reaction was searched, since in the learned potential the precursor reacts freely with the face itself."], "whole_molecule": {"held_by": "bonding of its C to the face's Ru and bonding of its Ru to the face's Ru", "shortest_distances_Å": {"its Ru to the face's Ru": 2.69, "its C to the face's Ru": 1.9}, "height_of_its_Ru_above_the_undisturbed_layer's_highest_heavy_atom_Å": -4.7, "bader_charge_of_the_bound_molecule_e": -1.13, "binding_energy_eV": {"r²SCAN+rVV10": -3.97, "rev-vdW-DF2": -3.32, "optB88-vdW": -3.26, "spread": "0.71 eV (18%)"}, "vibrations": "estimated", "desorption": {"log10_prefactor_per_second_at_250_C": 19.7, "log10_rate_constant_per_second": {"r²SCAN+rVV10": [-27.3, -18.3, -12.2], "rev-vdW-DF2": [-19.6, -12.1, -7.0], "optB88-vdW": [-18.9, -11.5, -6.6], "spread": [8.4, 6.8, 5.6]}}}, "fastest_reaction_by_r²SCAN+rVV10_at_250_C": {"equation": "Ru(tmm)(CO)₃ → Ru(tmm)(CO)₂* + CO*", "doubts": ["Some of these results are doubtful; see the notes after them."], "sort": "scission of its Ru–CO bond", "lengths_at_its_top_Å": {"Ru–C, parting": 2.83}, "reaction_energy_eV": {"r²SCAN+rVV10": -3.82, "rev-vdW-DF2": -3.22, "optB88-vdW": -3.14, "spread": "0.68 eV (18%)"}, "vibrations": "estimated", "log10_prefactor_per_second_at_250_C": 12.7, "notes_on_the_results": {"doubts": ["By r²SCAN+rVV10 at 250 °C its product mostly falls back, so its rate rests on the assumed further step, and would be higher if that is quicker, as when its parts move apart on the metal or one of them desorbs."]}}}, "SiOCH": "The cell holds one molecule, so this is the clean surface."}, "comparison": {"about": "These are calculated steps on ideal slabs, and no forecast of whether or where a film grows, even where the methods agree. A rule that we built on such steps called 22 of 50 published cases of selective deposition rightly (44%), where always saying “no selectivity” gets 25. What follows comes from the same states as the rates above. The precursor's uptake is how often an empty site gains it for at least a second. Where the bound molecule stays that long, every collision is assumed to count, less any that a calculated saddle before that state turns back. Otherwise it's the collisions times the chance of its likeliest reaction that leaves its central atom there. It has a range where a product can fall back or carry that atom off, or where the whole molecule, if it ignored its neighbours, would fill most sites but leaves within a second, as the further step that uses that state up takes a second or no time. Where r²SCAN+rVV10 has a by-product leave within that second, its calculated exit is the further step, and gives no range. By our own criterion the inhibitor stays where a lone molecule takes the layer's form within 100 s at 100 Pa, and then can't return to the gas within a second. A form that loses an H to a metal, or an acidic one to a bare metallic nitride's N or a metal's adsorbed O (whose hop to the metal is assumed), stays instead unless it's over 0.2 eV uphill in free energy, with that H adsorbed or gone as H₂ at 0.1 Pa, and always where we lack the H's energy. The layer is then taken to be complete, unless heat removes one of its molecules, or takes one over the top of a scission on a metal (other than a β hydrogen's), within a second, which may only thin it, and the precursor then has no rate. Nor has it where a form that wouldn't last crosses such a top, or loses one of two fragments other than H, sooner than it returns to the gas. Otherwise, where no form stays the surface is taken to be clean, though a few molecules may still break there, and where only another form does, whose layer wasn't calculated, the precursor has no rate. A layer is full by our own cut-off on what a further molecule gains, and a missing molecule's site is as it was before the inhibitor came. Further bonds, cross-links and reactions of a molecule's leftover ligands are left out, and only a few sorts of loss were searched. A form that has given off a by-product is assumed not to return, though on a hydroxylated oxide it might, by taking a neighbouring OH's proton.", "the_inhibitor's_fate": {"Ru(0001)": {"note": "These leave out a possible way of decomposing, which wasn't searched.", "r²SCAN+rVV10": ["thins or decomposes", "thins or decomposes", "thins or decomposes"], "rev-vdW-DF2": ["thins or decomposes", "thins or decomposes", "thins or decomposes"], "optB88-vdW": ["thins or decomposes", "thins or decomposes", "thins or decomposes"]}, "SiOCH": {"note": "These leave out its decomposition, which has no calculated rate.", "r²SCAN+rVV10": ["stays", "stays", "stays"], "rev-vdW-DF2": ["stays", "stays", "stays"], "optB88-vdW": ["stays", "stays", "stays"], "HSE06-D3(BJ)": ["stays", "stays", "stays"], "ωB97M-V": ["stays", "stays", "stays"]}}, "log10_of_the_precursor's_uptake_on_Ru(0001)_over_that_on_SiOCH": {"without the inhibitor": {"r²SCAN+rVV10": [11.0, 10.3, "8.9 to 11.4"], "rev-vdW-DF2": [11.2, "9.9 to 11.8", "9.0 to 12.7"], "optB88-vdW": [8.2, "7.5 to 8.8", "7.0 to 10.2"], "spread": [3.0, 3.0, 2.5]}}, "at_250_C": {"the inhibitor": "By r²SCAN+rVV10, on Ru(0001) the inhibitor thins or decomposes, and on SiOCH it stays. On Ru(0001) heat breaks up a better-held molecule of the layer in very roughly 10^-10 s (C₈H₂₀NSi* → CH₂* + C₇H₁₈NSi*, -0.3 eV), though its fragments may rejoin. What that leaves can differ from the calculated gap. On SiOCH one more molecule would still lower the free energy, by about 0.2 eV, so a real layer may be denser, and may block better. On SiOCH the layer that we call full hides only 32% of the face, not counting any groups of the face's own. On SiOCH no rate is given for the layer's loss by heat.", "without the inhibitor": "By r²SCAN+rVV10, on Ru(0001) the precursor binds by 4.2 eV and stays, and is assumed to be taken up at every collision, which is an upper limit, as any barrier on its way in is left out. On Ru(0001) its bound state already has a bond far longer than in the gas, and so is partly reacted. On SiOCH the precursor is taken up by reacting (O–H* + Ru(tmm)(CO)₃ → O–Ru(CO)₃(tmm·H)*), at about 10^-6 s⁻¹. On SiOCH that reaction may have an easier way than the one that is given, so the rate may be too low. Its calculated uptake is at least tenfold faster on Ru(0001) by all 3 methods."}}, "run_times": {"about": "Measured hours of all the calculations that this pair draws on, most of which other records share. A card is a GPU.", "programs": ["dft", "dft", "PET-MAD-S 1.6.0", "simple-dftd3 1.7"], "r²SCAN+rVV10": {"core_hours": 2990.57}, "rev-vdW-DF2": {"core_hours": 276.79}, "optB88-vdW": {"core_hours": 276.01}, "HSE06-D3(BJ)": {"core_hours": 48.17, "card_hours": 0.06}, "ωB97M-V": {"core_hours": 86.87, "card_hours": 0.12}, "searches, and other runs": {"core_hours": 653.42, "card_hours": 0.23}}}